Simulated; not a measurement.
{"material": "amorphous SiO₂/largely crystalline HfO₂ with an oxide layer of Ge", "family": "dipole layers between amorphous silica and largely crystalline hafnia", "design": {"dopant": "Ge", "codopant": null, "share": 50}, "added_cations_1e14_per_cm2": {"Ge": 7.26}, "method": "Learned potentials made this structure. NEP89 quenched the two films, and PET-MAD relaxed them, and then, with every mass set to 25 u, melted the middle of the stack at 5000 K, held it at 3200 K for 4.5 ps, cooled it to 1400 K in 9 ps and then to 100 K, and relaxed it. r²SCAN at 500 eV (PAW, Γ point, dipole correction) then relaxed it for up to 12 steps, towards 0.12 eV/Å. Atoms tagged 0 stayed where the potentials put them, and those tagged 2 moved as one body. The undoped stacks' and crystalline oxides' values were calculated beforehand in the DFT code, with the same PAW files. A threshold shift is the vacuum step of a blank, which is the same stack with a layer of HfO₂, less this stack's.", "check_against_measurements": "This method missed its check: for six elements, differences between mean shifts were 0.32 V off, where 0.25 was allowed and predicting no change gives 0.44. That supports a large change's direction, and not its size. The other quantities are unchecked. No measured shift was compared for Ge.", "limits": "There is no silicon channel, gate metal or fixed charge, and the layer was put at the interface by hand. The potentials have no explicit long-range electrostatics. PET-MAD's energies favour large dipoles more than r²SCAN's do, so it probably exaggerates differences between layers. The slab's free faces can set its gap. The melt's height is fixed by an assumed volume for each oxide, which the added thickness mostly repeats.", "note": "This is one small glass. Its step scatters from glass to glass by 0.6 to 1.2 V, depending on the layer, so only the mean of many is a prediction. A state's shares are as the DFT code divides it among the atoms, and another division would give other shares.", "zero_of_the_shifts": "The blank only adds HfO₂ to HfO₂, which should shift nothing, yet its vacuum step lies 0.26 ± 0.05 V from that of the stack with no layer, for an unknown cause. So the zero of these shifts is unsure by about that much, and those from the blank were mostly more negative than the measured ones.", "threshold_shift_of_all_cells_V": {"mean": 0.011, "standard_error": 0.078, "cells": 122, "mean_from_the_stack_with_no_layer": 0.277}, "r2SCAN": {"vacuum_step_hafnia_less_silica_eV": -2.095, "slab_gap_eV": 3.664, "highest_filled_state_shares": {"Si": 0.03, "O": 0.96, "Hf": 0.0, "Ge": 0.0}, "lowest_empty_state_shares": {"Si": 0.01, "O": 0.54, "Hf": 0.21, "Ge": 0.24}, "threshold_shift_V": 0.567, "largest_force_left_eV_per_angstrom": 0.093, "dopants": {"Ge": {"effective_coordination_number": 4.19, "oxygen_bond_angstrom": 1.79, "share_of_its_oxygens_on_Si": 0.13, "share_of_its_oxygens_on_Hf": 0.8}}, "Si_O_Si_bridges": 44, "oxygens_on_one_Si": 8, "O_O_bonds": 0}, "structure_from_the_learned_potentials": {"cell_angstrom": [10.5, 10.5, 29.0], "elements": "Si O O O O O O O O O Si O Si O O Si Si Si O O O O Si O O O O O Si O O Si O O O Si Si O O O O O O O O Si O Si O O Si Si Si O Si Si Si Si O O Si O O Si O O O Si O O Si O O O Hf Hf Hf O O Hf Hf O O O O Hf O O O Hf O O Hf O O O Hf O O Hf Hf Hf O Hf O O O O Hf O Hf O O O Hf Hf O O O O Hf O Hf O Hf O O O O Hf O O O O O O O Hf O O O O Hf Hf O O O Ge Ge O Ge O O O Ge O Ge O O O O Ge O O Ge O Ge O", "tags": "101111111000101100001001001001001111110001001000101111111000110011000111211211111111222211121212121221211221222221112122212122121222112111211222111111111111111111111111", "positions_angstrom": [[5.066, 3.025, 10.444], [1.604, 3.578, 8.523], [8.717, 1.591, 9.805], [0.805, 3.222, 11.107], [6.152, 5.698, 20.291], [8.01, 9.601, 9.589], [7.576, 0.321, 11.838], [5.731, 4.445, 9.942], [5.469, 9.745, 10.549], [5.848, 6.997, 8.886], [1.526, 3.075, 6.99], [8.261, 9.441, 5.258], [7.936, 1.808, 11.26], [1.726, 1.472, 6.924], [9.801, 7.401, 11.781], [0.481, 8.505, 11.668], [8.939, 3.014, 5.905], [4.393, 4.19, 6.932], [9.164, 0.213, 7.382], [5.529, 4.785, 5.873], [0.897, 2.21, 13.51], [5.599, 0.946, 6.087], [9.341, 0.075, 5.764], [5.08, 8.927, 17.112], [7.541, 5.536, 7.443], [2.897, 3.779, 6.326], [3.49, 2.906, 13.802], [0.413, 10.182, 5.502], [8.28, 0.438, 8.702], [1.904, 7.674, 11.78], [4.138, 5.215, 8.164], [7.196, 8.347, 5.891], [1.668, 5.449, 10.349], [7.268, 8.156, 11.594], [0.463, 9.119, 10.145], [0.013, 3.139, 12.516], [1.816, 9.144, 9.271], [5.795, 4.191, 13.309], [1.435, 9.415, 7.742], [3.192, 10.084, 5.854], [8.231, 4.339, 5.201], [9.005, 2.578, 12.234], [5.116, 2.912, 7.627], [6.744, 0.899, 8.417], [8.375, 6.707, 9.647], [7.1, 5.345, 5.883], [7.702, 2.66, 6.928], [7.386, 6.855, 8.387], [2.853, 10.18, 9.988], [7.171, 6.848, 5.203], [1.935, 3.875, 10.122], [4.941, 5.775, 9.454], [2.224, 2.147, 14.484], [4.598, 1.61, 9.808], [4.399, 0.035, 9.634], [8.35, 6.999, 11.244], [7.043, 9.594, 10.918], [1.708, 10.411, 6.486], [7.702, 8.119, 7.42], [9.097, 1.572, 5.113], [4.477, 4.11, 14.322], [3.82, 5.573, 14.37], [4.488, 10.1, 8.083], [6.295, 1.896, 7.225], [2.471, 7.669, 9.225], [9.877, 3.297, 16.082], [5.653, 8.899, 5.908], [4.717, 10.113, 6.474], [10.487, 3.394, 6.416], [3.461, 3.538, 10.659], [2.528, 6.782, 10.581], [4.088, 6.357, 10.7], [4.606, 5.957, 23.887], [0.946, 5.897, 20.214], [4.607, 7.188, 15.298], [6.045, 9.46, 22.36], [6.852, 4.325, 16.53], [7.313, 2.35, 16.687], [4.132, 8.092, 19.304], [7.723, 0.763, 19.776], [10.222, 9.38, 18.351], [6.178, 9.749, 20.36], [3.324, 2.709, 18.981], [5.858, 4.05, 18.327], [2.164, 5.959, 23.836], [0.794, 2.46, 22.355], [9.857, 9.459, 23.887], [4.93, 0.71, 22.069], [0.977, 8.032, 14.464], [5.071, 2.032, 18.082], [8.335, 4.845, 17.95], [10.179, 7.71, 22.072], [2.295, 7.499, 19.72], [4.931, 7.708, 22.073], [1.044, 7.378, 18.164], [10.18, 4.21, 22.071], [0.549, 10.038, 14.559], [2.164, 2.46, 23.828], [5.116, 3.71, 15.761], [8.711, 4.208, 23.464], [6.048, 2.459, 22.365], [7.472, 4.056, 19.759], [9.857, 5.959, 23.887], [5.229, 6.338, 18.685], [3.997, 0.289, 19.026], [4.93, 4.208, 22.073], [2.206, 0.707, 21.873], [8.072, 4.954, 14.874], [0.796, 5.96, 22.361], [2.164, 9.463, 23.833], [3.458, 4.207, 23.461], [7.415, 2.462, 23.843], [7.458, 4.205, 21.88], [8.833, 0.257, 17.86], [2.164, 4.15, 19.779], [10.003, 5.912, 18.486], [7.458, 0.714, 21.88], [9.503, 0.627, 15.243], [7.457, 7.709, 21.879], [4.605, 9.458, 23.884], [3.458, 0.707, 23.458], [8.711, 2.498, 19.711], [6.045, 5.958, 22.363], [6.211, 2.345, 20.17], [3.459, 7.708, 23.462], [7.415, 9.462, 23.833], [8.863, 9.395, 20.115], [2.208, 4.211, 21.874], [5.751, 6.164, 16.749], [8.71, 7.708, 23.463], [9.859, 2.458, 23.884], [10.179, 0.708, 22.069], [4.509, 9.091, 14.624], [10.495, 6.024, 16.174], [4.606, 2.456, 23.887], [1.125, 2.477, 20.336], [0.832, 4.175, 18.211], [2.204, 0.937, 19.61], [7.415, 5.96, 23.836], [1.28, 9.508, 19.853], [4.521, 1.144, 16.402], [2.208, 7.709, 21.878], [0.795, 9.459, 22.359], [8.711, 0.709, 23.463], [2.892, 7.143, 16.405], [0.265, 9.75, 12.639], [2.237, 0.566, 14.764], [9.867, 4.751, 15.062], [5.307, 9.46, 18.825], [8.769, 6.122, 20.138], [1.241, 7.505, 16.098], [6.916, 10.354, 15.452], [0.568, 9.196, 16.566], [10.393, 4.55, 13.413], [0.76, 2.783, 17.078], [2.023, 2.972, 15.895], [5.197, 10.151, 15.803], [9.1, 7.738, 18.251], [6.617, 7.852, 18.909], [7.879, 5.638, 12.011], [6.47, 2.533, 11.193], [8.043, 7.775, 19.956], [3.365, 5.729, 19.317], [1.003, 1.252, 17.947], [6.93, 5.518, 13.442], [6.361, 0.456, 18.263], [8.116, 0.819, 16.273], [6.265, 6.913, 14.127]]}, "structure_after_r2SCAN": {"cell_angstrom": [10.5, 10.5, 29.0], "elements": "Si O O O O O O O O O Si O Si O O Si Si Si O O O O Si O O O O O Si O O Si O O O Si Si O O O O O O O O Si O Si O O Si Si Si O Si Si Si Si O O Si O O Si O O O Si O O Si O O O Hf Hf Hf O O Hf Hf O O O O Hf O O O Hf O O Hf O O O Hf O O Hf Hf Hf O Hf O O O O Hf O Hf O O O Hf Hf O O O O Hf O Hf O Hf O O O O Hf O O O O O O O Hf O O O O Hf Hf O O O Ge Ge O Ge O O O Ge O Ge O O O O Ge O O Ge O Ge O", "tags": "101111111000101100001001001001001111110001001000101111111000110011000111211211111111222211121212121221211221222221112122212122121222112111211222111111111111111111111111", "positions_angstrom": [[5.074, 3.011, 10.437], [1.604, 3.578, 8.523], [8.755, 1.562, 9.794], [0.837, 3.154, 11.1], [5.704, 5.077, 20.24], [8.013, 9.584, 9.575], [7.586, 0.275, 11.826], [5.745, 4.425, 9.921], [5.479, 9.708, 10.542], [5.848, 6.997, 8.886], [1.526, 3.075, 6.99], [8.261, 9.441, 5.258], [7.93, 1.752, 11.217], [1.726, 1.472, 6.924], [9.803, 7.227, 11.729], [0.452, 8.364, 11.634], [8.939, 3.014, 5.905], [4.393, 4.19, 6.932], [9.164, 0.213, 7.382], [5.529, 4.785, 5.873], [0.728, 1.954, 13.433], [5.599, 0.946, 6.087], [9.341, 0.075, 5.764], [4.769, 8.442, 17.05], [7.541, 5.536, 7.443], [2.897, 3.779, 6.326], [3.286, 2.553, 13.628], [0.413, 10.182, 5.502], [8.28, 0.438, 8.702], [1.908, 7.61, 11.77], [4.138, 5.215, 8.164], [7.196, 8.347, 5.891], [1.672, 5.415, 10.342], [7.291, 8.118, 11.606], [0.469, 9.043, 10.146], [-0.013, 3.006, 12.458], [1.824, 9.107, 9.264], [5.467, 4.074, 12.88], [1.435, 9.415, 7.742], [3.192, 10.084, 5.854], [8.231, 4.339, 5.201], [8.958, 2.545, 12.189], [5.116, 2.912, 7.627], [6.744, 0.899, 8.417], [8.344, 6.646, 9.657], [7.1, 5.345, 5.883], [7.702, 2.66, 6.928], [7.386, 6.855, 8.387], [2.858, 10.131, 9.999], [7.171, 6.848, 5.203], [1.947, 3.845, 10.115], [4.956, 5.759, 9.444], [2.046, 1.82, 14.384], [4.579, 1.587, 9.825], [4.4, 0.011, 9.64], [8.313, 6.908, 11.256], [7.053, 9.549, 10.902], [1.708, 10.411, 6.486], [7.702, 8.119, 7.42], [9.097, 1.572, 5.113], [4.276, 3.794, 14.017], [3.556, 5.2, 14.287], [4.488, 10.1, 8.083], [6.295, 1.896, 7.225], [2.487, 7.634, 9.213], [9.636, 2.907, 15.918], [5.653, 8.899, 5.908], [4.717, 10.113, 6.474], [10.487, 3.394, 6.416], [3.473, 3.532, 10.649], [2.546, 6.739, 10.562], [4.105, 6.327, 10.701], [4.151, 5.371, 23.846], [0.519, 5.324, 20.181], [4.335, 6.76, 15.287], [5.59, 8.874, 22.32], [6.603, 3.781, 16.43], [7.12, 1.854, 16.689], [3.715, 7.531, 19.216], [7.345, 0.159, 19.761], [9.822, 8.738, 18.32], [5.746, 9.155, 20.326], [2.943, 2.161, 19.021], [5.497, 3.467, 18.195], [1.709, 5.373, 23.795], [0.339, 1.873, 22.314], [9.401, 8.873, 23.846], [4.475, 0.124, 22.028], [0.766, 7.642, 14.442], [4.708, 1.482, 18.189], [8.022, 4.256, 17.94], [9.724, 7.123, 22.032], [1.902, 6.931, 19.695], [4.476, 7.122, 22.033], [0.657, 6.846, 18.162], [9.725, 3.624, 22.03], [0.373, 9.648, 14.602], [1.709, 1.873, 23.788], [5.143, 3.283, 15.276], [8.255, 3.621, 23.423], [5.592, 1.873, 22.324], [7.081, 3.494, 19.708], [9.401, 5.372, 23.846], [4.81, 5.751, 18.623], [3.587, -0.274, 18.994], [4.475, 3.622, 22.032], [1.751, 0.12, 21.832], [7.809, 4.518, 14.742], [0.34, 5.374, 22.32], [1.709, 8.876, 23.793], [3.003, 3.62, 23.42], [6.96, 1.876, 23.802], [7.003, 3.618, 21.839], [8.508, -0.302, 17.872], [1.746, 3.584, 19.749], [9.639, 5.356, 18.454], [7.003, 0.128, 21.839], [9.298, 0.192, 15.291], [7.002, 7.122, 21.838], [4.15, 8.872, 23.844], [3.003, 0.121, 23.418], [8.282, 1.915, 19.762], [5.589, 5.372, 22.322], [5.778, 1.784, 20.128], [3.004, 7.121, 23.421], [6.96, 8.876, 23.793], [8.441, 8.782, 20.107], [1.753, 3.624, 21.834], [5.386, 5.601, 16.717], [8.254, 7.122, 23.422], [9.403, 1.871, 23.843], [9.724, 0.122, 22.028], [4.21, 8.673, 14.605], [10.164, 5.628, 16.145], [4.15, 1.87, 23.846], [0.688, 1.904, 20.282], [0.511, 3.681, 18.121], [1.76, 0.396, 19.493], [6.96, 5.374, 23.795], [0.847, 8.97, 19.806], [4.299, 0.727, 16.4], [1.752, 7.122, 21.838], [0.34, 8.873, 22.318], [8.255, 0.122, 23.422], [2.595, 6.645, 16.421], [0.152, 9.535, 12.675], [2.018, 0.248, 14.73], [9.609, 4.399, 14.961], [4.892, 8.902, 18.782], [8.355, 5.53, 20.12], [0.956, 7.036, 16.061], [6.671, 9.847, 15.464], [0.293, 8.706, 16.591], [10.367, 4.374, 13.408], [0.512, 2.362, 16.9], [1.844, 2.645, 15.808], [4.937, 9.719, 15.777], [8.678, 7.14, 18.21], [6.202, 7.239, 18.89], [7.796, 5.568, 12.034], [6.492, 2.476, 11.117], [7.62, 7.17, 19.93], [2.953, 5.168, 19.323], [0.73, 0.846, 17.786], [6.715, 5.242, 13.332], [6.003, -0.103, 18.266], [7.87, 0.324, 16.272], [6.037, 6.548, 14.173]]}, "run_times": ["melt and quench of 2 cells with the learned potential PET-MAD, 64 runs (168 atoms): 2,081 to 5,471 s each on 4 vCPUs (AMD EPYC, Intel Xeon).", "r²SCAN relaxation, 127 runs (168 atoms): 105 to 749 s each on 16 vCPUs (AMD EPYC, Intel Xeon).", "HSE06 single point, 4 runs (168 atoms): 431 to 1,491 s each on 16 vCPUs (AMD EPYC, Intel Xeon)."]}